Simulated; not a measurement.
{"reaction": "SiH3(dmp) → SiH3 + dmp", "what": "Loss of dmp from (3-dimethylaminopropyl)silane as a radical, in the gas", "ligands": {"dmp": "3-dimethylaminopropyl"}, "about": "Each species is calculated as one uncharged molecule in vacuum, in its lowest form found, whatever its form in a real solid, liquid or vapour. Molecules are chosen to fill series, and some have never been made.", "series": ["Loss of X from SiH3X as a radical, in the gas", "Loss of dmp from Si(dmp)Z3 as a radical, in the gas"], "method": {"program": "The DFT code, in Gaussian basis sets, with all electrons and scalar relativity (X2C).", "structures": "Shapes, conformers and spins were searched with the learned potential OrbMol-v2. The lowest few of each spin were then relaxed in PBE0-D3(BJ), which also gave the harmonic vibrations. That used x2c-TZVPPall on C and H, and the energies' basis on other atoms.", "energies": "Single points on those structures, each with a search for lower electronic states, in x2c-TZVPPall (quadruple zeta from K on) with added diffuse functions, and with no counterpoise correction. Open shells are unrestricted, and so is a singlet where that lowers it. Each species has the spin that is lowest in ωB97M-V, which is the main method. ωB97M(2) is a double hybrid.", "CCSD(T)": "On restricted Hartree–Fock orbitals, in x2c-TZVPPall, plus MP2's change on going to x2c-QZVPPall with added diffuse functions. Hf to Hg instead have cc-pwCVTZ-PP and cc-pwCVQZ-PP, with core potentials. The valence is correlated, with any shells just under it, and the rest is frozen. It isn't extrapolated to a complete basis.", "thermal_terms": "An ideal gas at 1 bar, of rigid rotors with PBE0-D3(BJ)'s unscaled harmonic vibrations. The entropy of modes under about 100 cm⁻¹ is damped by Grimme's formula. Only one conformer counts, so entropies and free energies of floppy molecules are rough. All the methods share these terms, and the spin–orbit shift.", "charges_and_bond_orders": "Intrinsic charges and spin populations come from the DFT code's own form of intrinsic atomic orbitals, and bond orders are Wiberg–Mayer indices in similar orbitals.", "spin_orbit_coupling": "Only degenerate radicals' first-order lowering is counted, from their PBE0 orbitals, or for a free atom from the DFT code's built-in PBE atom."}, "check_against_measurements": "This reaction counts as unchecked, as the check had too few cases like it. On 36 measured main-group bond enthalpies (nearly all to H, halogens or alkyls, and none of them to Ga or In), ωB97M-V is off by a mean of 10 kJ/mol (3.1%), and passes the marks that were set beforehand.", "check_of_the_search": "Of 139 random reactions that were searched again, with 2.5 times the effort and other random starts, 0 of 263 species and 2 of 32 saddles came out over 4 kJ/mol lower. The largest fall in a barrier was 41 kJ/mol (13%). The reaction enthalpies moved by a mean of 0.1 kJ/mol (0.04%). That leaves out 1 whose repeat hadn't ended.", "products_less_reactants": {"enthalpy_at_298_K_kJ_per_mol": {"ωB97M-V": 368.1, "PBE0-D3(BJ)": 347.8, "r²SCAN-D4": 328.2, "ωB97M(2)": 368.0, "CCSD(T)": 359.4}, "agreement": "The 5 values agree on its sign. They span 40 kJ/mol, or 11% of ωB97M-V's.", "its_parts_kJ_per_mol": {"ωB97M-V electronic energy": 387.0, "spin–orbit shift": 0.0, "PBE0-D3(BJ) zero-point energy": -25.5, "heating to 298 K": 6.7}, "PBE0-D3(BJ)_entropy_at_298_K_J_per_mol_K": 192, "ωB97M-V_Gibbs_energy_at_1_bar_kJ_per_mol": {"298 K": 311, "500 K": 271, "700 K": 232}, "D3(BJ)_dispersion's_part_of_PBE0's_value_kJ_per_mol": 14.7}, "the_broken_bond_in_PBE0-D3(BJ)": {"ligand": "dmp", "binds": "by 1 of its 2 possible donor atoms", "distances_Å": {"Si–C": 1.89, "Si–N": 2.758}, "sum_of_those_bonds'_orders": 0.99, "relaxed_force_constant_N_per_m": 268, "ligand's_intrinsic_charge_e": -0.2, "ligand's_Bader_charge_e": -0.65, "electronic_energy_to_part_the_unrelaxed_fragments_kJ_per_mol": 415, "their_relaxation_afterwards_kJ_per_mol": {"the rest": -5, "the ligand": -44}}, "ceilings_on_the_rate": {"method": "A rough ceiling, as no path was searched: the equilibrium constant, times the rate at which the two products would rejoin if every collision of hard spheres 5 Å across did so, and at most kT/h. A barrier to rejoining, a change of spin or the need to line up makes the real rate lower, perhaps by powers of ten. It's the forward rate alone, in the high-pressure limit, so a small molecule at a reactor's pressure can be far slower, and a surface far faster. The rates aren't checked against measurements, and an error of 10 kJ/mol changes one 8-fold at 300 °C. The methods share their entropies, whose error can be tenfold too, and isn't in the spread.", "200 °C": {"log10_of_the_rate_per_s": {"ωB97M-V": -20.6, "PBE0-D3(BJ)": -18.4, "r²SCAN-D4": -16.2, "ωB97M(2)": -20.6, "CCSD(T)": -19.7}, "spread_across_methods_in_powers_of_ten": 4.4, "in_ωB97M-V": {"set_by": "the products' parting", "ΔH_kJ_per_mol": 369, "log10_of_the_prefactor_of_exp(−ΔH/RT)_per_s": 20.1}}, "300 °C": {"log10_of_the_rate_per_s": {"ωB97M-V": -13.5, "PBE0-D3(BJ)": -11.7, "r²SCAN-D4": -9.9, "ωB97M(2)": -13.5, "CCSD(T)": -12.8}, "spread_across_methods_in_powers_of_ten": 3.6, "in_ωB97M-V": {"set_by": "the products' parting", "ΔH_kJ_per_mol": 369, "log10_of_the_prefactor_of_exp(−ΔH/RT)_per_s": 20.1}}, "400 °C": {"log10_of_the_rate_per_s": {"ωB97M-V": -8.6, "PBE0-D3(BJ)": -7.0, "r²SCAN-D4": -5.5, "ωB97M(2)": -8.6, "CCSD(T)": -7.9}, "spread_across_methods_in_powers_of_ten": 3.1, "in_ωB97M-V": {"set_by": "the products' parting", "ΔH_kJ_per_mol": 368, "log10_of_the_prefactor_of_exp(−ΔH/RT)_per_s": 20.0}}}, "species": [{"species": "SiH3(dmp)", "name": "(3-dimethylaminopropyl)silane", "formula": "C5H15NSi", "spin": "singlet", "starts_relaxed": {"by the learned potential": 32, "by DFT, until clearly higher": 3}, "in_PBE0-D3(BJ)": {"bonds_to_the_centre": [{"ligand": "H", "count": 2, "distances_Å": {"Si–H": 1.487}, "bond_order": 0.95, "relaxed_force_constant_N_per_m": 277, "ligand's_intrinsic_charge_e": -0.14}, {"ligand": "H", "count": 1, "distances_Å": {"Si–H": 1.5}, "bond_order": 0.92, "relaxed_force_constant_N_per_m": 257, "ligand's_intrinsic_charge_e": -0.16}, {"ligand": "dmp", "count": 1, "binds": "by 1 of its 2 possible donor atoms", "distances_Å": {"Si–C": 1.89, "Si–N": 2.758}, "sum_of_those_bonds'_orders": 0.99, "relaxed_force_constant_N_per_m": 268, "ligand's_intrinsic_charge_e": -0.2}], "angles_degrees": {"C–Si–H": [104, 114, 115], "H–Si–H": [104, 105, 112]}, "centre's_charge_e": {"intrinsic": 0.64, "Bader": 2.72}, "dipole_moment_D": 2.29, "highest_filled_level_eV": -6.46, "orbital_gap_eV": 6.21, "zero_point_energy_kJ_per_mol": 507.5, "entropy_at_298_K_J_per_mol_K": 395, "strongest_harmonic_infrared_bands_[cm⁻¹,km/mol]": [[907, 120], [942, 118], [2135, 262], [2211, 129], [2964, 199]], "atoms_Å": "Si 0.000 0.000 0.000; H 0.373 -1.131 -0.890; H -0.335 1.226 -0.769; H -1.299 -0.410 0.630; C 1.169 0.255 1.463; C 2.665 0.282 1.174; C 3.006 1.234 0.043; N 2.344 0.841 -1.187; C 2.995 -0.271 -1.840; C 2.161 1.945 -2.099; H 0.865 1.191 1.946; H 0.939 -0.535 2.184; H 3.224 0.580 2.066; H 3.012 -0.725 0.925; H 4.098 1.313 -0.093; H 2.648 2.234 0.307; H 4.005 -0.010 -2.197; H 3.080 -1.119 -1.162; H 2.399 -0.593 -2.695; H 1.596 1.611 -2.971; H 3.116 2.367 -2.451; H 1.592 2.737 -1.611"}}, {"species": "SiH3", "name": "silyl radical", "formula": "H3Si", "spin": "doublet", "⟨S²⟩_in_ωB97M-V": 0.751, "starts_relaxed": {"by the learned potential": 16, "by DFT, until clearly higher": 3}, "in_PBE0-D3(BJ)": {"bonds_to_the_centre": [{"ligand": "H", "count": 3, "distances_Å": {"Si–H": 1.485}, "bond_order": 0.98, "relaxed_force_constant_N_per_m": 282, "ligand's_intrinsic_charge_e": -0.1}], "angles_degrees": {"H–Si–H": [111]}, "centre's_charge_e": {"intrinsic": 0.3, "Bader": 2.0}, "centre's_intrinsic_spin_population": 1.01, "dipole_moment_D": 0.01, "highest_filled_level_eV": -6.4, "orbital_gap_eV": 3.84, "zero_point_energy_kJ_per_mol": 55.4, "entropy_at_298_K_J_per_mol_K": 217, "strongest_harmonic_infrared_bands_[cm⁻¹,km/mol]": [[746, 54], [925, 114], [2195, 7], [2235, 209]], "atoms_Å": "Si 0.000 0.000 0.000; H 1.078 -0.775 -0.666; H 0.330 1.447 0.047; H -0.283 -0.531 1.358"}}, {"species": "dmp", "name": "3-dimethylaminopropyl radical", "formula": "C5H12N", "smiles": "[CH2]CCN(C)C", "spin": "doublet", "⟨S²⟩_in_ωB97M-V": 0.753}], "run_times": ["search over shapes, conformers and spins, with the learned potential OrbMol-v2, 3 runs (4 to 22 atoms): 11 to 117 s each on 4 vCPUs (AMD EPYC).", "PBE0-D3(BJ) relaxations and vibrations, in the DFT code, 2 runs (18 to 22 atoms): 72 to 137 s each on 8 vCPUs (AMD EPYC).", "single points in four functionals, with PBE0's charges and bond orders, in the DFT code, 2 runs (18 to 22 atoms): 45 to 93 s each on 8 vCPUs (AMD EPYC).", "PBE0-D3(BJ) relaxations and vibrations, in the DFT code (4 atoms): 10 s on 4 vCPUs (AMD EPYC).", "single points in four functionals, with PBE0's charges and bond orders, in the DFT code (4 atoms): 11 s on 4 vCPUs (AMD EPYC).", "CCSD(T) in a triple-zeta basis, and MP2 in a quadruple-zeta one, in the DFT code, 2 runs (18 to 22 atoms): 402 to 506 s each on 16 vCPUs (AMD EPYC).", "CCSD(T) in a triple-zeta basis, and MP2 in a quadruple-zeta one, in the DFT code (4 atoms): 4 s on 4 vCPUs (AMD EPYC).", "PBE0-D3(BJ) single points of the two unrelaxed fragments, in the DFT code (18 atoms): 10 s on 4 vCPUs (AMD EPYC)."]}